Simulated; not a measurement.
{"formula": "Tl3Pu3HfTe8", "space_group": "R-3m", "property": "magnetic ground state among collinear orders", "method": {"name": "r²SCAN+rVV10", "program": "dft", "known_error": "On compounds of Ce, Yb and the actinides in our tests, it told rightly whether a magnet has a net moment or is an antiferromagnet in 29 of 41, and gave moments to 30 of 43 that have no magnetic order."}, "notes": ["The moments are spins alone, and a site's is that within a sphere whose radius is about 0.4 of its atom's shortest bond.", "A label such as Te1 counts that element's sites, in the structure's order.", "The values with spin–orbit coupling rest on a further run, with no atom moved and the spins started along c. All the others leave it out. A small change in an actinide's spin doesn't show that the coupling matters little.", "A partly filled 5f shell has several states in r²SCAN, and a calculation can end in one that is up to 0.1 eV per atom above the lowest, with another gap and another ranking of the magnetic orders.", "The moments on plutonium are the spins alone, without the orbital moment, which opposes the spin and is usually as large or larger. The real moments on plutonium, and their order, may be quite different, or they may vanish. With five 5f electrons plutonium's real moment is about 1 μB at most, and with six it is zero, so a larger spin here doesn't mean a larger real moment.", "With moments on an open 5f shell, the gap in r²SCAN+rVV10 was typically one to two thirds of HSE06's in our tests, both without spin–orbit coupling, which may narrow them."], "caution": "Some of these results are doubtful; see the notes after them.", "structure": {"cell": {"a": 8.855, "c": 24.195}, "sites": [["Tl", "9d", 0.5, 0, 0.5], ["Pu", "9e", 0.5, 0, 0], ["Hf", "3a", 0, 0, 0], ["Te", "6c", 0, 0, 0.2597], ["Te", "18h", 0.1556, 0.8444, 0.0698]], "relaxed_in": "r²SCAN+rVV10", "starting_structure": "a calculated one from the Alexandria database"}, "values": {"magnetic_order": "antiferromagnetic", "kind_of_order_is_decided_in_this_method": true, "net_moment_μB_per_formula_unit": 0.0, "site_moments_μB": {"Pu": [4.98, -4.98], "Te1": [0.08, -0.08], "Te2": [0.05, -0.05]}, "with_spin_orbit": {"sizes_of_spin_moments_μB": {"Pu": 4.8}}, "without_it_on_the_same_k_points": {"sizes_of_spin_moments_μB": {"Pu": 4.98}}, "list_of_orders": [{"order": "the ground state's order (spins opposed in none of the Pu–Pu pairs at 4.43 Å and all at 8.46 Å)", "energy_meV_per_magnetic_atom": -4.3}, {"order": "parallel spins", "energy_meV_per_magnetic_atom": 0}, {"order": "spins opposed in 2/3 of the Pu–Pu pairs at 4.43 Å and 1/3 at 8.46 Å", "energy_meV_per_magnetic_atom": 10.4}, {"order": "spins opposed in 2/3 of the Pu–Pu pairs at 4.43 Å and 2/3 at 8.46 Å", "energy_meV_per_magnetic_atom": 10.9}]}, "ground_state": {"method": "r²SCAN+rVV10", "program": "dft", "energy_above_hull_meV_per_atom": 22}, "notes_on_the_results": {"notes": ["By their coarse meshes of k-points, the list's energies can be several meV off.", "Spins are parallel out to 7.67 Å, and opposed in all of the Pu–Pu pairs at 8.46 Å and in none at 8.86 Å. The spins form alternating (001) layers, 8.1 Å apart.", "This is the lowest state found from four collinear starts. The list's distances and energies, per Pu, are from rougher runs with fewer k-points, on the structure relaxed from parallel spins. With the full k-points, and relaxed only where that promised a gain, this state lies 3.8 meV per Pu below parallel spins. Relaxing this order promised next to no gain, so its structure is the one to which the parallel start relaxed.", "The ground state's band edges weren't searched for again with spin–orbit coupling, so its gap with that may be too wide."]}}